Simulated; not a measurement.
{"formula": "BaMnPtO6", "space_group": "P312", "property": "phonon spectrum", "method": {"name": "harmonic phonons by finite displacements in r²SCAN", "program": "The DFT code for the forces and phonopy 4.13 for the dynamical matrices, with our own scripts for the force constants, their interpolation and the sums", "known_error": "In our tests of r²SCAN on magnetic insulators, mostly with a U, the highest optical frequency at Γ, without any longitudinal shift, was typically 1% from the measured one and at worst 35% (17 crystals), and the entropy, which lacks the spins' part, up to 22% too low (4). Those tests had phonopy's usual interpolation, and not this one, which hasn't been tested against measurement. It's least sure for the softest sound waves, which it can make too stiff or too soft, and so for the displacements, above all in layers, chains or molecules."}, "notes": ["The force constants are from frozen waves at 4 distinct wavevectors, on a superlattice that is at least 10 Å across.", "The LO–TO splitting is from Born charges and ε∞ found by perturbation theory with PBEsol+U, on the crystal as relaxed in PBEsol+U, with a U of 3.9 eV on Mn and 2.5 eV on Pt, so the longitudinal modes and the highest frequency are less sure than the rest.", "The sums over the modes are given whether or not the crystal survives to each temperature, and leave out anharmonicity, thermal expansion and the spins' part.", "An instability between the calculated wavevectors could be missed, as could a weak one to a uniform strain.", "The Debye temperature is that of a Debye spectrum with the same mean frequency, and can lie far from the usual one, which rests on the sound waves.", "The values leave out spin–orbit coupling.", "The remaining notes are on the crystal's structure and ground state.", "With spin–orbit coupling a gap in r²SCAN is usually too narrow, so it needn't be nearer the real one than the gap without.", "The magnetic orders were compared without spin–orbit coupling, which is strong on Pt, and can change which is lowest.", "r²SCAN can choose the wrong magnetic order, or give one to a crystal that really has none."], "caution": "The crystal's structure or ground state is in some doubt; see the notes after the results.", "values": {"has_imaginary_modes": false, "highest_frequency_cm-1": 673, "optical_frequencies_at_gamma_cm-1": [87, 87, 106, 215, 222, 222, 247, 296, 308, 308, 346, 346, 471, 471, 510, 510, 517, 547, 547, 596, 618, 618, 620, 673], "frequencies_at_zone_boundary_cm-1": {"L": [36, 71, 77, 98, 110, 131, 172, 210, 229, 257, 269, 270, 279, 360, 379, 465, 471, 514, 518, 536, 560, 580, 581, 595, 633, 642, 653], "M": [51, 58, 84, 100, 103, 126, 172, 214, 229, 261, 270, 273, 277, 358, 378, 469, 473, 505, 526, 527, 563, 570, 591, 592, 619, 648, 664], "A": [52, 52, 74, 74, 84, 141, 215, 215, 218, 256, 287, 312, 312, 346, 346, 480, 480, 511, 511, 527, 551, 551, 595, 609, 609, 665, 666]}, "dispersion_cm-1": {"(ζ, 0, 0)": {"ζ = 0": [0, 0, 0, 87, 94, 106, 215, 222, 223, 247, 296, 308, 309, 346, 347, 471, 481, 510, 517, 532, 547, 560, 596, 618, 620, 635, 673], "ζ = 1/4*": [28, 55, 81, 83, 104, 119, 177, 218, 226, 253, 274, 299, 302, 350, 363, 475, 480, 501, 523, 528, 554, 562, 597, 607, 619, 642, 667], "ζ = 1/2": [51, 58, 84, 100, 103, 126, 172, 214, 229, 261, 270, 273, 277, 358, 378, 469, 473, 505, 526, 527, 563, 570, 591, 592, 619, 648, 664]}, "(ζ, ζ, 0)": {"ζ = 0": [0, 0, 0, 87, 94, 106, 215, 222, 223, 247, 296, 308, 309, 346, 347, 471, 481, 510, 517, 532, 547, 560, 596, 618, 620, 635, 673], "ζ = 1/3*": [67, 69, 97, 101, 109, 113, 179, 193, 220, 256, 262, 293, 295, 348, 379, 449, 492, 510, 513, 551, 553, 561, 585, 588, 637, 643, 659], "ζ = 1/2": [51, 58, 84, 100, 103, 126, 172, 214, 229, 261, 270, 273, 277, 358, 378, 469, 473, 505, 526, 527, 563, 570, 591, 592, 619, 648, 664]}, "(0, 0, ζ)": {"ζ = 0": [0, 0, 0, 87, 87, 134, 215, 222, 222, 257, 296, 308, 308, 346, 346, 471, 471, 510, 510, 523, 547, 547, 596, 618, 618, 644, 673], "ζ = 1/4*": [33, 33, 59, 83, 83, 138, 216, 219, 219, 257, 292, 308, 311, 346, 347, 475, 477, 509, 512, 525, 548, 549, 595, 614, 614, 652, 672], "ζ = 1/2": [52, 52, 74, 74, 84, 141, 215, 215, 218, 256, 287, 312, 312, 346, 346, 480, 480, 511, 511, 527, 551, 551, 595, 609, 609, 665, 666]}}, "density_of_states": {"bin_width_cm-1": 40, "percent_of_modes": [1, 9, 9, 4, 3, 7, 8, 6, 4, 3, 0, 5, 7, 11, 9, 7, 6]}, "mean_frequency_cm-1": 360, "mean_frequency_by_element_cm-1": {"Ba": 89, "Mn": 320, "Pt": 195, "O": 439}, "debye_temperature_of_the_mean_frequency_K": 690, "widest_gap_cm-1": 62, "branch_groups": [{"branches": 9, "range_cm-1": [0, 231], "kinetic_energy_percent": {"O": 34, "Ba": 33, "Pt": 25}}, {"branches": 4, "range_cm-1": [247, 312], "kinetic_energy_percent": {"O": 74, "Mn": 18}}, {"branches": 2, "range_cm-1": [346, 382], "kinetic_energy_percent": {"O": 49, "Mn": 42}}, {"branches": 12, "range_cm-1": [444, 673], "kinetic_energy_percent": {"O": 92}}], "zero_point_energy_meV_per_atom": 66.9, "vibrational_free_energy_meV_per_atom": {"50 K": 67, "100 K": 64, "200 K": 54, "298 K": 36, "600 K": -53, "1000 K": -228}, "vibrational_entropy_J_per_K_mol_atoms": {"50 K": 2.2, "100 K": 6.1, "200 K": 13.9, "298 K": 20.6, "600 K": 35.5, "1000 K": 47.6}, "isochoric_heat_capacity_J_per_K_mol_atoms": {"50 K": 3.8, "100 K": 8.0, "200 K": 14.8, "298 K": 18.9, "600 K": 23.1, "1000 K": 24.2}, "isochoric_specific_heat_at_298_K_J_per_g_K": 0.351, "mean_on_site_force_constant_N_per_m": {"Ba": 74, "Mn": 399, "Pt": 738, "O": 209}, "rms_displacement_along_one_axis_at_298_K_Å": {"Ba": 0.098, "Mn": 0.076, "Pt": 0.071, "O": 0.097}, "rms_displacement_along_one_axis_at_0_K_Å": {"Ba": 0.039, "Mn": 0.038, "Pt": 0.028, "O": 0.057}, "rms_displacement_by_axis_at_298_K_Å": {"Ba": {"c": 0.08, "perpendicular to c": 0.105}, "Mn": {"c": 0.086, "perpendicular to c": 0.071}, "Pt": {"c": 0.08, "perpendicular to c": 0.066}, "O": {"c": 0.103, "perpendicular to c": 0.094}}}, "structure": {"cell": {"a": 5.119, "c": 5.71}, "sites": [["Ba", "1a", 0, 0, 0], ["Mn", "1d", "1/3", "2/3", 0.5], ["Pt", "1f", "2/3", "1/3", 0.5], ["O", "6l", 0.0113, 0.3929, 0.6867]], "relaxed_in": "r²SCAN", "starting_structure": "a calculated one from the Alexandria database"}, "ground_state": {"method": "r²SCAN", "program": "dft", "energy_above_hull_meV_per_atom": 79, "magnetic_order": "antiferromagnetic"}, "notes_on_the_results": {"notes": ["For the interpolation, each force constant, apart from the dipoles' part, which is summed by Ewald's method, is shared among its pair's periodic images, with weights that fall as the seventh power of their distance, and the shares are then adjusted to meet Born and Huang's conditions of rotational invariance and zero stress. That leaves the modes at the superlattice's own wavevectors as they were calculated.", "The optical frequencies at Γ are without the shift of the longitudinal modes, which takes none above the highest.", "The zone's boundary is listed only where a wave doubles the cell. The softest mode there has 34% of its kinetic energy on Ba, 33% on Pt and 23% on O, and moves the atoms mostly perpendicular to c. O moves furthest.", "The forces are those of its calculated antiferromagnetic order at 0 K.", "The dispersion's lines are in the reciprocal axes of the conventional cell, and run from Γ up to the wave that doubles the primitive cell. A point with * is interpolated, which is least sure for the lowest branches, and can make a real mode imaginary, or an imaginary one real. At ζ = 0 the longitudinal modes have their shift for that direction.", "The remaining notes are on the crystal's structure and ground state.", "Without a U, the gap in r²SCAN of a compound with moments on an open d shell can be several times too narrow."]}, "run_times": {"this_property": ["r²SCAN single point, 47 runs (spin-polarised): from 15 s (18 atoms, 256 k-points) to 2.1 min (36 atoms, 128 k-points) on 16 vCPUs, summing to 48 min.", "PBEsol+U single point, 16 runs (18 atoms, spin-polarised): from 9 s (32 k-points, light settings) to 40 s (48 k-points) on 4 vCPUs (Intel Xeon), summing to 6.1 min.", "PBEsol+U single point (18 atoms, 256 k-points, spin-polarised): 16 s on 16 vCPUs (Intel Xeon).", "PBEsol+U search for the lowest filling of the orbitals, 2 runs (18 atoms, 12 k-points, spin-polarised, light settings): 9 to 10 s each on 4 vCPUs (Intel Xeon).", "PBEsol+U relaxation (18 atoms, 75 k-points, spin-polarised, 5 steps): 8 s on 16 vCPUs (AMD EPYC).", "PBEsol+U single point with band energies, 3 runs (18 atoms, 256 k-points, spin-polarised): from 10 s (bands at 34 k-points) to 19 s (bands at 21 k-points) on 16 vCPUs, summing to 43 s.", "PBEsol+U DFPT permittivity and Born charges with their ground state (18 atoms, 256 k-points, further k-points of its own for the field's response, spin-polarised): 37 s on 16 vCPUs (AMD EPYC).", "phonopy, phonon spectrum and thermal properties from given force constants (9 atoms): 2 s on 4 vCPUs (AMD EPYC).", "phonopy, phonon spectrum and thermal properties from given force constants (9 atoms): 26 s on 1 vCPU (Intel Xeon).", "phonopy, phonon density of states from given force constants (9 atoms): 11 s on 1 vCPU (Intel Xeon).", "phonopy, phonon dispersion from given force constants (9 atoms): 1 s on 1 vCPU (Intel Xeon).", "Together these used 14 vCPU-hours."]}}